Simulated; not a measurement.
{"formula": "HfCuGe", "space_group": "I4/mmm", "property": "Seebeck coefficient against doping and temperature", "of": {"carriers": "holes"}, "method": {"name": "Boltzmann equation at a constant relaxation time, on HSE06's bands with spin–orbit coupling, as our own script fitted them to its levels and r²SCAN's", "program": "The DFT code and BoltzTraP2 26.3.1", "known_error": "In our tests on five undoped semimetals at 300 K, it had the wrong sign in two, and missed the measured coefficients by 8 to 79 μV/K, while it gave another, Fe₂VAl, a false gap of about 1 eV. In later tests with the DFT code on ScAs and WSi₂, whose bands overlap by over 1 eV, it had the right signs, and missed their small coefficients by up to 7 μV/K. Our only test on a doped crystal whose bands overlap by over 0.1 eV in r²SCAN was Cu₃SbSe₄, which is really a semiconductor, and there it missed measured coefficients by up to 370 μV/K."}, "notes": ["Each mass is that of one parabolic band with as many holes and the same conductivity or Seebeck coefficient. Those are of the holes alone, and count the undoped crystal's own among them. The Seebeck mass is null where no such band was found.", "The values without an axis are for grains of all orientations side by side.", "While one sign of carrier conducts, the coefficient depends on how the relaxation time changes with energy, and not on its length. The second set of values has scattering in proportion to the density of states, which in doped crystals missed measurements by more, nearly always falling short, and sometimes had the wrong sign. Among undoped semimetals it had the measured sign in CoSi, NbP, NbAs, TaAs and ScAs, but on r²SCAN's bands not in Fe₂VAl.", "Doping only moves the Fermi level in the static crystal's bands, which is crude at 10²¹ per cm³. Phonon drag and polarons are left out, and whether the crystal can be so doped or so heated isn't calculated."], "caution": "Some of these results are doubtful; see the notes after them.", "structure": {"cell": {"a": 3.766, "c": 13.452}, "sites": [["Hf", "4e", 0, 0, 0.1692], ["Cu", "4c", 0, 0.5, 0], ["Ge", "4e", 0, 0, 0.3728]], "relaxed_in": "r²SCAN", "starting_structure": "a calculated one from the Materials Project"}, "values": {"net_doping_per_cm3": [1e+18, 1e+19, 1e+20, 1e+21], "seebeck_coefficient_microvolt_per_K": {"300 K": [-2, -2, -2, -2], "600 K": [-3, -3, -3, -4], "900 K": [-3, -3, -3, -3]}, "seebeck_coefficient_with_scattering_by_density_of_states_microvolt_per_K": {"300 K": [-6, -6, -6, -9], "600 K": [-11, -11, -12, -18], "900 K": [-16, -16, -17, -23]}, "seebeck_coefficient_by_axis_microvolt_per_K": {"a": {"300 K": [-3, -3, -3, -4], "600 K": [-5, -5, -5, -7], "900 K": [-7, -7, -7, -8]}, "c": {"300 K": [1, 1, 1, 1], "600 K": [4, 4, 4, 5], "900 K": [9, 9, 9, 10]}}, "conductivity_over_relaxation_time_1e18_per_ohm_m_s": {"300 K": [420, 420, 420, 410], "600 K": [420, 420, 420, 410], "900 K": [420, 420, 420, 410]}, "conductivity_over_relaxation_time_by_axis_1e18_per_ohm_m_s": {"a": {"300 K": [470, 470, 470, 460], "600 K": [470, 470, 470, 460], "900 K": [470, 470, 470, 460]}, "c": {"300 K": [320, 320, 320, 320], "600 K": [320, 320, 320, 320], "900 K": [320, 320, 320, 320]}}, "undoped_seebeck_coefficient_microvolt_per_K": {"300 K": -2, "600 K": -3, "900 K": -3}, "undoped_seebeck_coefficient_with_scattering_by_density_of_states_microvolt_per_K": {"300 K": -6, "600 K": -11, "900 K": -16}, "undoped_seebeck_coefficient_by_axis_microvolt_per_K": {"a": {"300 K": -3, "600 K": -5, "900 K": -7}, "c": {"300 K": 1, "600 K": 4, "900 K": 9}}, "undoped_conductivity_over_relaxation_time_1e18_per_ohm_m_s": {"300 K": 420, "600 K": 420, "900 K": 420}, "undoped_conductivity_over_relaxation_time_by_axis_1e18_per_ohm_m_s": {"a": {"300 K": 470, "600 K": 470, "900 K": 470}, "c": {"300 K": 320, "600 K": 320, "900 K": 320}}, "undoped_carriers_of_each_sign_per_cm3": {"300 K": 4.9e+21, "600 K": 4.9e+21, "900 K": 5e+21}, "fermi_level_below_the_valence_band_top_eV": {"300 K": [1.19, 1.19, 1.2, 1.26], "600 K": [1.19, 1.19, 1.19, 1.26], "900 K": [1.18, 1.18, 1.19, 1.25]}, "conductivity_mass_in_electron_masses": {"300 K": [0.59, 0.59, 0.6, 0.65], "600 K": [0.6, 0.6, 0.61, 0.66], "900 K": [0.62, 0.62, 0.62, 0.67]}, "seebeck_mass_in_electron_masses": {"300 K": [null, null, null, null], "600 K": [0.32, 0.32, 0.3, null], "900 K": [0.37, 0.37, 0.37, 0.35]}, "overlap_of_these_bands_eV": 2.57}, "ground_state": {"method": "r²SCAN", "program": "dft", "energy_above_hull_meV_per_atom": 0, "magnetic_order": "none"}, "notes_on_the_results": {"notes": ["The bands are r²SCAN's, corrected by a fit to HSE06's own levels at 66 k-points. Near the edges the fit misses a point that is left out of it by about 27 meV, on average.", "The bands have an overlap of 2.57 eV, against an overlap of 2.21 eV in r²SCAN with spin–orbit coupling. A narrow gap or an overlap can change much with the method, and these results with it.", "Within 0.3 eV of their top, the valence bands have maxima at a point near k = (0.1, 0.1, 0) (4 valleys), at the zone-boundary point k = (0, 0, 1) (one valley, 0.19 eV lower) and at Γ (one valley, 0.20 eV lower). Here k is in the reciprocal axes of the conventional cell. Valleys with a barrier of under 15 meV between them count as one.", "BoltzTraP2 interpolated the bands from 794 k-points that symmetry leaves distinct, and misses further points in and around the overlap by about 7 meV.", "If the real crystal has a gap, even HSE06 may leave it too narrow or closed, since the structure was relaxed without one, which can move the bonds that set it.", "The undoped crystal's own electrons and holes change the coefficient by 10 μV/K or more up to 10²¹ per cm³ at 300 K, up to 10²¹ at 600 K and up to 10²¹ at 900 K, and the second set's often at heavier doping and lower temperature too. Those values, of which some even have their sign reversed, hang on the overlap, and on giving electrons and holes the same relaxation time.", "The undoped values hang on the overlap, and the coefficient above all on the assumption that electrons and holes have the same relaxation time.", "No doping that was calculated gives the coefficient the carriers' own sign, so they have no power factor."]}, "run_times": {"this_property": ["r²SCAN+SOC single point with band energies, 13 runs (6 atoms, 512 k-points): from 11 s (bands at 12 k-points) to 23 s (bands at 107 k-points) on 16 vCPUs (AMD EPYC), summing to 4.0 min.", "Gaussian-process model of a hybrid's correction to the bands, 5 runs: 1 to 2 s each on 4 vCPUs (Intel Xeon), summing to 7 s.", "HSE06+SOC single point with band energies, 5 runs (6 atoms, 75 k-points, light settings): from 4.5 min (bands at 9 k-points) to 7.2 min (bands at 12 k-points) on 16 vCPUs (AMD EPYC), summing to 31 min.", "BoltzTraP2, band interpolation and Boltzmann transport (6 atoms, 13 bands, 794 irreducible k-points): 32 s on 4 vCPUs (Intel Xeon).", "BoltzTraP2, band interpolation and search for valleys (6 atoms, 13 bands, 794 irreducible k-points): 25 s on 4 vCPUs (Intel Xeon).", "Together these used 9.4 vCPU-hours."]}}